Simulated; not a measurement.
{"formula": "CoTiO3", "space_group": "R-3", "property": "relaxed structure and ground state", "method": {"name": "PBEsol", "program": "dft", "in_general": "The crystal is relaxed with density functional theory in a plane-wave PAW code, using PBEsol, a GGA functional, with spin. DFT starts from a learned potential's guess (PET-MAD or PET-OMat) where that lies near the starting structure, and from the starting structure too where the guess goes far. A few collinear magnetic orders are tried wherever a moment survives, and the relaxation keeps the starting symmetry unless such an order lowers it. All this is at 0 K, for perfectly ordered crystals, without zero-point energy, spin–orbit coupling, a Hubbard U or long-range dispersion forces.", "caveats": ["The ground state's runs didn't search the filling of the open d or f shell, so a state of lower energy, perhaps with a gap, may have been missed."]}, "caution": "Some of these results are doubtful; see the notes after them.", "structure": {"cell": {"a": 4.98, "c": 13.822}, "sites": [["Co", "6c", 0, 0, 0.1508], ["Ti", "6c", 0, 0, 0.3541], ["O", "18f", 0.0189, 0.3629, 0.9198]], "relaxed_in": "PBEsol", "starting_structure": "a measured one from the Crystallography Open Database", "before_relaxation": {"space_group": "R-3", "cell": {"a": 5.065, "c": 13.92}, "sites": [["Co", "6c", 0, 0, 0.1451], ["Ti", "6c", 0, 0, 0.3535], ["O", "18f", 0.0203, 0.3777, 0.9217]]}}, "values": {"volume_Å3_per_atom": 9.9, "density_g_per_cm3": 5.19, "formation_energy_eV_per_atom": -2.133, "band_gap_eV": 0.0, "magnetic_order": "antiferromagnetic", "net_spin_moment_μB_per_formula_unit": 0.0, "largest_atomic_spin_moment_μB": 2.39}, "measured": ["Measured at an unlisted temperature: a = 5.065 Å and c = 13.920 Å (Newnham et al., Acta Crystallographica 17, 240, 1964; COD 2310633). The relaxed volume is 4.0% smaller. In the measured cell, the relaxed fractional coordinates put every atom within 0.08 Å of its measured place."], "notes_on_the_results": {"notes": ["Relaxed CoTiO₃: space group R-3, 10 atoms in the primitive cell, 9.90 Å³ per atom, 5.19 g/cm³", "Neighbours: Co has 6 O (3 at 2.01 and 3 at 2.09 Å) [CoO₆ octahedron, angles 79 to 98°]. Ti has 6 O (3 at 1.87 and 3 at 2.08 Å) [TiO₆ octahedron, uneven bonds, angles 80 to 102°]. O has 2 Ti at 1.87 and 2.08 Å and 2 Co at 2.01 and 2.09 Å. The shortest Co–Ti distance is 2.81 Å, Co–Co 2.91 Å and Ti–Ti 2.93 Å.", "Formation energy: −2.133 eV per atom, from ferromagnetic hcp Co (space group P6_3/mmc), ω-Ti (space group P6/mmm; PBEsol puts this form 14 meV per atom lower than hcp Ti) and O₂ molecules.", "Magnetism: antiferromagnetic, with no net moment. Spins are parallel out to 2.91 Å, and opposed in all of the Co–Co pairs at 4.17 Å and in none at 4.98 Å. The spins form alternating (001) layers, 4.6 Å apart. The moments within atomic spheres, whose radii are about 0.4 of each atom's shortest bond and so grow with it, are Co ±2.39, Ti ±0.06, O ±0.09 μB.", "This is the lowest state found from 14 collinear starts. On the structure relaxed from parallel spins, rougher runs with fewer k-points give the states these energies in meV per Co, by the share of Co–Co pairs that are opposed: this order (none at 2.91 Å and all at 4.16 Å), −5.1; parallel, 0; 1/6 at 2.91 Å and all at 4.16 Å, +13.7; 1/3 at 2.91 Å and none at 4.16 Å, +33; all at 2.91 Å and all at 4.16 Å, +136. With each relaxed and with the full k-points, this state lies 5.8 meV per Co below parallel spins. The list leaves out further states, from +34 up.", "The Co ions lie on a symmetry axis with their d level partly filled. Uniform strains that split it led to no clearly lower state, but no run started from a Jahn–Teller distortion that alternates from ion to ion. So PBEsol could have missed a gap that needs such a distortion, or an order of the orbitals or charges.", "Band gap (PBEsol): none, so it is a metal. The density of states at the Fermi level, averaged over about 0.1 eV, is 0.73 per eV per atom."]}, "run_times": {"this_calculation": ["PBEsol single point, 15 runs: from 3 s (10 atoms, 6×6×6 k-mesh, light settings) to 35 s (20 atoms, 108 k-points, spin-polarised, light settings) on 4 vCPUs, summing to 3.5 min.", "PBEsol single point, 9 runs (spin-polarised): from 9 s (20 atoms, 108 k-points, light settings) to 3.0 min (40 atoms, 264 k-points) on 16 vCPUs, summing to 5.2 min.", "PBEsol relaxation, 5 runs: from 25 s (10 atoms, 432 k-points, 10 steps) to 6.2 min (40 atoms, 120 k-points, spin-polarised, 8 steps) on 16 vCPUs (Intel Xeon), summing to 12 min.", "PBEsol single point with band energies (20 atoms, 500 k-points, bands at 246 k-points, spin-polarised): 41 s on 16 vCPUs (AMD EPYC).", "Together these used 5.0 vCPU-hours."]}}